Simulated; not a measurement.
{"formula": "LiYAuAl", "space_group": "F-43m", "property": "refractive index and optical absorption", "method": {"name": "r²SCAN by independent particles, moved to HSE06's gap, without excitons, local fields, phonons or spin–orbit coupling", "program": "dft", "known_error": "In our tests on 54 crystals with direct gaps over 1.2 eV, it missed the refractive index measured below the gap by 3% on average, while Abbe numbers were about a quarter too high, and absorption near the edge was often only half the measured."}, "notes": ["Coordinates of k are in the reciprocal axes of the conventional cell.", "The remaining notes are on the crystal's structure and ground state.", "In an intermetallic compound, boride, carbide or silicide of a transition metal, the gap in r²SCAN can be too wide as well as too narrow."], "caution": "Some of these results are doubtful; see the notes after them.", "structure": {"cell": {"a": 6.663}, "sites": [["Li", "4a", 0, 0, 0], ["Y", "4c", 0.25, 0.25, 0.25], ["Au", "4b", 0.5, 0.5, 0.5], ["Al", "4d", 0.75, 0.75, 0.75]], "relaxed_in": "r²SCAN", "starting_structure": "a calculated one from the Open Quantum Materials Database"}, "values": {"refractive_index_at_long_wavelengths": 4.43, "electronic_permittivity": 19.7, "refractive_index_at_589_nm": 4.02, "abbe_number": null, "onset_of_direct_absorption_at_1_per_μm_eV": 1.41, "onset_above_band_gap_eV": 1.0, "onset_of_direct_absorption_at_10_per_μm_eV": 1.44, "direct_absorption_at_589_nm_per_μm": 56, "efficiency_of_an_ideal_solar_cell_0.5_μm_thick_by_direct_absorption_percent": 4.4}, "ground_state": {"method": "r²SCAN", "program": "dft", "energy_above_hull_meV_per_atom": 0, "magnetic_order": "none"}, "notes_on_the_results": {"notes": ["Every transition is moved up by 0.17 eV, which makes the least direct gap 1.41 eV, as in HSE06. The band gap in HSE06 is 0.41 eV, and without phonons nothing is absorbed between the two.", "The transition across r²SCAN's least direct gap, at a point near k = (0.31, 0.31, 0), is allowed: its Kane energy 2|p|²/m is 2.60 eV, as a mean over polarisations.", "Up to 8 eV, the mean ε₂, smoothed by 0.1 eV, has peaks of 33 at 1.7 eV, 21 at 2.9 eV and 14 at 4.5 eV.", "Light of 589 nm lies above the direct gap, so the index there is the real part of a complex one, which we haven't tested and which can change fast with the wavelength. The index doesn't rise from 656 nm to 486, where it is 4.54 and 3.83, so it has no Abbe number.", "Sunlight (AM1.5G) offers 66.9 mA/cm² above the band gap of 0.41 eV, of which a film 500 nm thick on a mirror, with no reflection at its front, absorbs 32.4 by direct transitions. With only the radiative loss of a perfect absorber with that gap, a film's efficiency would be 4.4%. With so indirect a gap a real film also absorbs with a phonon's help, as silicon does, and could be far more efficient.", "The onsets share the error of HSE06's gap. In our tests on 27 semiconductors to which it gave under 1 eV, HSE06 missed the measured gap by 0.2 eV on average."]}, "run_times": {"this_property": ["HSE06 single point with band energies (4 atoms, 6×6×6 k-mesh, bands at 1 k-point): 9 s on 16 vCPUs (Intel Xeon).", "r²SCAN single point with independent-particle optics (4 atoms, 432 k-points, 39 bands, k·p interpolation between the k-points): 18 s on 4 vCPUs (Intel Xeon).", "r²SCAN single point with independent-particle optics (4 atoms, 432 k-points, 1 k-point for the optics, 12 empty bands): 8 s on 4 vCPUs (Intel Xeon).", "Together these used 4.1 vCPU-minutes."]}}